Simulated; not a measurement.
{"formula": "Fe5GeB2", "space_group": "I4/mcm", "property": "plasma frequency and Fermi velocity", "method": {"name": "r²SCAN", "program": "The DFT code and BoltzTraP2 26.3.1", "known_error": "In our tests on 28 metals, its plasma frequencies missed the measured ones by 13% in the median and were mostly too high, most of all in the magnets Fe and FeSn, at 1.7 and 2.6 times the measured."}, "notes": ["BoltzTraP2 interpolated the bands from 301 irreducible k-points. The sums over the Fermi surface are at 300 K, without spin–orbit coupling. The plasma frequency is Drude's, unscreened. All electrons are taken to have one mean free path λ, which isn't calculated. Correlations that make electrons heavier are left out.", "These are the figures of the magnetic order that is given, and can change much with that order.", "The remaining notes are on the crystal's structure and ground state.", "r²SCAN puts the magnetic metals Cr, Fe and Co too low in energy beside many of their compounds, so one that has been made can seem unstable, most of all where that element is among its competing phases.", "r²SCAN can give a metal moments that are too large, or that the real one lacks, and can choose the wrong order."], "values": {"plasma_frequency_eV": 3.61, "rms_fermi_velocity_1e5_m_per_s": 3.37, "resistivity_times_mean_free_path_1e-16_ohm_m2": 15.2, "lowest_plasma_frequency_eV": 3.55, "highest_plasma_frequency_eV": 3.64, "resistivity_times_mean_free_path_along_best_axis_1e-16_ohm_m2": 14.0, "resistivity_times_mean_free_path_along_worst_axis_1e-16_ohm_m2": 15.9, "spin_polarisation_of_current_percent": 41}, "structure": {"cell": {"a": 5.594, "c": 10.495}, "sites": [["Fe", "4c", 0, 0, 0], ["Fe", "16l", 0.1664, 0.6664, 0.1343], ["Ge", "4a", 0, 0, 0.25], ["B", "8h", 0.3821, 0.8821, 0]], "relaxed_in": "r²SCAN", "starting_structure": "a calculated one from the Alexandria database"}, "ground_state": {"method": "r²SCAN", "program": "dft", "energy_above_hull_meV_per_atom": 37, "magnetic_order": "ferromagnetic"}, "notes_on_the_results": {"notes": ["The plasma frequency is 3.64 eV in the ab plane and 3.55 along c, with a root mean square of 3.61.", "The resistivity times λ is 15.9 × 10⁻¹⁶ Ω m² in the ab plane and 14.0 along c, with a harmonic mean of 15.2.", "The mean plasma frequency is 3.03 eV for the majority spin and 1.97 eV for the minority spin, which add in squares. In these sums the two spins have 0.13 and 0.32 states per eV and atom, with root-mean-square velocities of 5.25 and 2.18 × 10⁵ m/s. With one relaxation time, the current's spin polarisation is 41%, in favour of the majority spin."]}, "run_times": {"this_property": ["r²SCAN single point with band energies, 5 runs (16 atoms, 600 k-points, spin-polarised): from 20 s (bands at 50 k-points) to 56 s (bands at 320 k-points) on 16 vCPUs (AMD EPYC), summing to 3.1 min.", "BoltzTraP2, band interpolation and Boltzmann transport, 3 runs (16 atoms, 17 bands): from 8 s (50 irreducible k-points) to 13 s (153 irreducible k-points) on 4 vCPUs (Intel Xeon), summing to 33 s.", "Together these used 52 vCPU-minutes."]}}